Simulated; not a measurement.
{"formula": "GeTe", "space_group": "Fm-3m", "property": "relaxed structure and ground state", "method": {"name": "revPBE+D3", "program": "dft", "in_general": "The crystal is relaxed with density functional theory in a plane-wave PAW code, using revPBE+D3, with spin. That is revPBE, a GGA functional, with the D3(BJ) correction for dispersion forces. DFT starts from a learned potential's guess (PET-MAD or PET-OMat) where that lies near the starting structure, and from the starting structure too where the guess goes far. A few collinear magnetic orders are tried wherever a moment survives, and the relaxation keeps the starting symmetry unless such an order lowers it. All this is at 0 K, for perfectly ordered crystals, without zero-point energy, spin–orbit coupling or a Hubbard U.", "caveats": ["Spin–orbit coupling, which is left out, may narrow or close this gap. In our tests on 257 tellurides, pooled over methods from PBE and r²SCAN to hybrids and G₀W₀, it took 0.2 eV off the gap in the median, and up to 0.6.", "At room temperature the crystal is rhombohedral, so a measurement may be of that form and not of this one."]}, "values": {"volume_Å3_per_atom": 25.43, "density_g_per_cm3": 6.54, "formation_energy_eV_per_atom": -0.113, "band_gap_eV": 0.11, "least_direct_gap_eV": 0.11, "magnetic_order": "none"}, "structure": {"cell": {"a": 5.881}, "sites": [["Ge", "4a", 0, 0, 0], ["Te", "4b", 0.5, 0.5, 0.5]], "relaxed_in": "revPBE+D3", "starting_structure": "a calculated one from the Materials Project", "before_relaxation": {"space_group": "Fm-3m", "cell": {"a": 6.009}, "sites": [["Ge", "4a", 0, 0, 0], ["Te", "4b", 0.5, 0.5, 0.5]]}}, "notes_on_the_results": {"notes": ["Relaxed GeTe: space group Fm-3m, 2 atoms in the primitive cell, 25.43 Å³ per atom, 6.54 g/cm³", "Neighbours: Ge has 6 Te at 2.94 Å [GeTe₆ octahedron]. Te has 6 Ge at 2.94 Å.", "Formation energy: −0.113 eV per atom, from Ge (space group Fd-3m) and trigonal Te (space group P3_121).", "Magnetism: no moments survive from a start with parallel spins.", "Band gap (revPBE+D3): 0.11 eV, direct, at L. Spin–orbit coupling, which is left out, may narrow or close this gap. In our tests on 257 tellurides, pooled over methods from PBE and r²SCAN to hybrids and G₀W₀, it took 0.2 eV off the gap in the median, and up to 0.6."]}, "run_times": {"this_calculation": ["revPBE+D3 single point, 2 runs (2 atoms): 2 s (9×9×9 k-mesh) and 3 s (6×6×6 k-mesh, spin-polarised) on 4 vCPUs (Intel Xeon).", "revPBE+D3 relaxation (2 atoms, 7×7×7 k-mesh, 5 steps): 6 s on 4 vCPUs (Intel Xeon).", "revPBE+D3 single point with band energies, 6 runs (2 atoms, 432 k-points): from 1 s (bands at 97 k-points) to 1 s (bands at 3 k-points) on 4 vCPUs, summing to 6 s.", "s-dftd3, D3 dispersion energies at several volumes (2 atoms): 1 s on 4 vCPUs (Intel Xeon).", "Together these used 72 vCPU-seconds."]}}